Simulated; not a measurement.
{"formula": "YRu2Zn20", "space_group": "Fd-3m", "property": "surface energy and work function", "of": {"face": "(1 0 0)", "terminations": ["4 Zn, with Zn at 0.67 Å beneath it as cut", "2 Zn, with YZn4 at 0.70 Å beneath it as cut"]}, "method": {"name": "r²SCAN on a slab", "program": "dft", "known_error": "In our r²SCAN tests, work functions were 0.2 eV too low on average and up to 0.7 (37 faces of 16 crystals), and five elements' mean surface energies within 21% of measurement; compounds' are untested."}, "notes": ["The surface stress is rough: in our test on one face of a metal, it went from 0.8 to 1.9 N/m with the mesh and the thickness.", "The slab's two sides differ, so its energy and stress are their means, and any pair of numbers is in the order of the terminations.", "The slab is bare and stoichiometric. A learned potential (PET-OMat) chose its cut and starting positions, from which r²SCAN relaxed it, with its middle held. A reconstruction may have been missed, and no other thickness was tried."], "structure": {"origin_choice": 2, "cell": {"a": 14.063}, "sites": [["Y", "8a", 0.125, 0.125, 0.125], ["Ru", "16d", 0.5, 0.5, 0.5], ["Zn", "16c", 0, 0, 0], ["Zn", "48f", 0.4882, 0.125, 0.125], ["Zn", "96g", 0.0592, 0.0592, 0.3253]], "relaxed_in": "r²SCAN", "starting_structure": "a calculated one from the Materials Project", "slab": {"atoms": 92, "thickness_A": 14.1, "surface_cell": {"a": 9.94, "b": 9.94, "gamma": 90.0}}}, "values": {"mean_surface_energy_J_per_m2": 1.4, "work_function_eV": [4.26, 3.66], "mean_tensile_surface_stress_averaged_over_directions_N_per_m": 0.9, "outer_atoms_move_out_from_slab_middle_A": [{"Zn": -0.24}, {"Zn": -0.19}]}, "ground_state": {"method": "r²SCAN", "program": "dft", "energy_above_hull_meV_per_atom": 8, "magnetic_order": "none"}, "notes_on_the_results": {"notes": ["The cut breaks 38.4 Zn–Zn (2.62 to 3.00 Å), 10.1 Y–Zn (3.04 to 3.11 Å) and 6.1 Ru–Zn (2.49 to 2.72 Å) bonds per nm², for the two new faces together.", "Another cut of this face gives 1.42 J/m², as the mean of its two sides."]}, "run_times": {"this_property": ["The learned potential PET-OMat, first guess at the structure, which DFT may not use (46 atoms): 10 s on 4 vCPUs (Intel Xeon).", "The learned potential PET-OMat, screening and relaxations of candidate slabs, 5 runs: from 9 s (at most 112 atoms) to 2.0 min (at most 162 atoms, 2 faces) on 16 vCPUs, summing to 6.9 min.", "r²SCAN relaxation in a fixed cell, 7 runs (cell with vacuum): from 68 s (92 atoms, 16 k-points, 5 steps) to 8.0 min (138 atoms, 12 k-points, 7 steps) on 16 vCPUs, summing to 27 min.", "r²SCAN single point, 10 runs: from 1.8 min (46 atoms, 288 k-points) to 7.7 min (138 atoms, 24 k-points, cell with vacuum) on 16 vCPUs, summing to 38 min.", "Together these used 19 vCPU-hours.", "These runs were for 7 cuts of its faces together."]}}